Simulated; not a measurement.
{"formula": "ScCu2Ga2", "space_group": "Immm", "property": "Bader charges", "method": {"name": "r²SCAN, with Bader's analysis of the density", "program": "our DFT code", "known_error": "In our tests on over 100 crystals, our DFT code's and VASP's mean charges of an element differed by 0.01 e in the median, and by about 0.3 e at most, in perchlorates, where our DFT code's match a calculation with all the electrons."}, "notes": ["A Bader charge is not an oxidation state: in a salt it's usually smaller, and in an alloy it also counts how the atoms share the space.", "Our own script averages the atoms' charges, and gives any maximum of the density on a bond between two like atoms of a non-metal or metalloid to those atoms.", "Electrons between the atoms, as in an electride, count as an atom's unless the density has a maximum there."], "values": {"mean_charges_e": {"Sc": 1.51, "Cu": -0.28, "Ga": -0.48}, "mean_basin_volumes_Å3": {"Sc": 11.6, "Cu": 14.5, "Ga": 17.8}}, "structure": {"cell": {"a": 3.24, "b": 4.18, "c": 11.264}, "sites": [["Sc", "2a", 0, 0, 0], ["Cu", "4j", 0.5, 0, 0.2227], ["Ga", "4i", 0, 0, 0.3892]], "relaxed_in": "r²SCAN", "starting_structure": "a calculated one from the Alexandria database"}, "ground_state": {"method": "r²SCAN", "program": "our DFT code", "energy_above_hull_meV_per_atom": 37, "magnetic_order": "none"}, "run_times": {"this_property": ["Our DFT code, r²SCAN single point with Bader charges (5 atoms, 1,125 k-points): 20 s on 4 vCPUs (AMD EPYC)."]}}